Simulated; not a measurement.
{"formula": "Sr6Au2N", "space_group": "P2_1/c", "property": "orbital make-up of the electronic states", "method": {"name": "r²SCAN, with Löwdin's projections of the states", "program": "our DFT code", "known_error": "In our tests on 61 crystals, our DFT code and VASP agreed within 0.05 eV on a centre and 1 point on a share nine times in ten, but another choice of orbitals often changes a share by 10 to 60% of itself, and typically moves a centre by 0.1 eV, or by 0.3 for an early metal's d and 0.7 for a metal's p."}, "notes": ["Our DFT code projects the states on free atoms' orbitals, made orthogonal by Löwdin's method, and our own script averages over energy, so counts and shares are approximate.", "A shell's centre is the mean energy of the middle 80% of its filled states, over all its element's atoms, and its marks are the means around their 10% and 90% points. Its count includes its share of the bonds, so a formally empty shell has one too.", "What a shell has below the lowest energy that is counted, as in the 2s bands of N, O and F, is left out, so its count can be short.", "Energies are from the Fermi level, and states are counted down to −12 eV. A shell may have gaps between its marks, so its centre is a mean and needn't be a level. Weight in a distant band can pull a mark far out, and the centre too.", "Densities of states are of both spins, and are converged to about 5%, except beside narrow peaks and in dips. Those at the Fermi level are averaged over about 0.1 eV, so beside a steep edge they take in its tail.", "The rest of the states lies in shells that aren't named, such as most elements' outer s, or in no orbital, as between the atoms. Most metals' empty p shells aren't projected on, so their neighbours' counts and shares take in part of that weight.", "The empty d shell of Sr is projected on for the shares, and not for the counts.", "The d shell of Sr is wide enough to take in part of the neighbours' states, so its weight at the Fermi level can be too high.", "These states are calculated without spin–orbit coupling, which would split Au 5d."], "structure": {"cell": {"a": 7.289, "b": 8.057, "c": 12.506, "beta": 124.14}, "sites": [["Sr", "4e", 0.1138, 0.0351, 0.2342], ["Sr", "4e", 0.2128, 0.7109, 0.0593], ["Sr", "4e", 0.3533, 0.1615, 0.0566], ["Au", "4e", 0.2907, 0.1017, 0.7528], ["N", "2a", 0, 0, 0]], "relaxed_in": "r²SCAN", "starting_structure": "a calculated one from the Alexandria database"}, "values": {"filled_shells": {"Au 5d": {"electrons_per_atom": 9.9, "centre_eV": -4.66, "lower_mark_eV": -4.8, "upper_mark_eV": -4.5}, "N 2p": {"electrons_per_atom": 4.9, "centre_eV": -2.22, "lower_mark_eV": -2.5, "upper_mark_eV": -1.1}}, "states_at_the_fermi_level_per_eV_per_atom": 0.55, "mean_states_per_eV_per_atom_in_ranges_from_the_fermi_level": {"−1.5 to 0 eV": 0.48, "−0.3 to 0 eV": 0.43, "0 to 0.3 eV": 0.67, "0 to 1.5 eV": 0.83}, "shares_at_the_fermi_level_percent": {"Sr 4d": 65, "N 2p": 3, "Au 5d": 1, "the rest": 30}, "states_at_the_fermi_level_per_eV_per_atom_of_its_element": {"Sr 4d": 0.53, "Au 5d": 0.03, "N 2p": 0.16}}, "ground_state": {"method": "r²SCAN", "program": "our DFT code", "energy_above_hull_meV_per_atom": 7, "magnetic_order": "none"}, "notes_on_the_results": {"notes": ["Within 1.5 eV of the Fermi level the density of states, per eV and atom and averaged over about 0.1 eV, is highest (1.15) at +1.45 eV. Within 1.5 eV of the Fermi level it is lowest (0.31) at +1.00 eV."]}, "run_times": {"this_property": ["Our DFT code, r²SCAN single point with density of states, 2 runs (18 atoms, 100 k-points, 504-point k-mesh for the density of states): 80 s to 1.7 min each on 16 vCPUs (AMD EPYC).", "Of these, the runs added for the analysis of the shells (methods run: r²SCAN) used 27 vCPU-minutes.", "Of these, the runs added for the analysis of the Fermi level (methods run: r²SCAN) used 21 vCPU-minutes.", "A calculation may also rest on runs that weren't added for it."]}}